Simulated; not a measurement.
{"formula": "BaAcAsTe", "space_group": "R3m", "property": "refractive index and optical absorption", "method": {"name": "r²SCAN+rVV10 by independent particles, moved to HSE06's gap, without excitons, local fields, phonons or spin–orbit coupling", "program": "dft", "known_error": "In our tests on 54 crystals with direct gaps over 1.2 eV, it missed the refractive index measured below the gap by 3% on average, while Abbe numbers were about a quarter too high, and absorption near the edge was often only half the measured."}, "notes": ["If p, d or f levels of Te form a band edge, spin–orbit coupling mixes them, which can shrink the spread between polarisations.", "The onsets share the error of HSE06's gap. In our tests on 150 semiconductors to which it gave 1 to 4 eV, HSE06 missed the measured gap by 0.3 eV on average, and was up to about 1 eV too narrow in ionic ones.", "Coordinates of k are in the reciprocal axes of the conventional cell.", "The remaining notes are on the crystal's structure and ground state.", "Without spin–orbit coupling, a narrow gap in r²SCAN+rVV10 of a compound of Sb, Te, Hg or Tl can be too wide as well as too narrow.", "With spin–orbit coupling a gap in r²SCAN+rVV10 is usually too narrow, so it needn't be nearer the real one than the gap without."], "caution": "Some of these results are doubtful; see the notes after them.", "structure": {"cell": {"a": 4.697, "c": 23.72}, "sites": [["Ba", "3a", 0, 0, 0], ["Ac", "3a", 0, 0, 0.4843], ["As", "3a", 0, 0, 0.7502], ["Te", "3a", 0, 0, 0.2393]], "relaxed_in": "r²SCAN+rVV10", "starting_structure": "a calculated one from the Alexandria database"}, "values": {"refractive_index_at_long_wavelengths": 2.77, "electronic_permittivity": 7.65, "refractive_index_at_589_nm": 3.17, "birefringence_at_long_wavelengths": 0.05, "birefringence_at_589_nm": 0.005, "abbe_number": null, "onset_of_direct_absorption_at_1_per_μm_eV": 1.62, "onset_above_band_gap_eV": 0.21, "onset_of_direct_absorption_at_10_per_μm_eV": 1.95, "direct_absorption_at_589_nm_per_μm": 12, "efficiency_of_an_ideal_solar_cell_0.5_μm_thick_by_direct_absorption_percent": 25.1}, "ground_state": {"method": "r²SCAN+rVV10", "program": "dft", "energy_above_hull_meV_per_atom": 78, "magnetic_order": "none"}, "notes_on_the_results": {"notes": ["Every transition is moved up by 0.33 eV, which makes the least direct gap 1.61 eV, as in HSE06. The band gap in HSE06 is 1.41 eV, and without phonons nothing is absorbed between the two.", "The transition across r²SCAN+rVV10's least direct gap, at the zone-boundary point k = (0, 0.5, 1), is allowed: its Kane energy 2|p|²/m is 1.01 eV, as a mean over polarisations (1.5 across c and 0.00 along c). Another strong transition lies only 0.13 eV higher, and isn't counted.", "Some polarisation reaches 1 per μm at 1.61 eV, and at 1.73 eV all of them do, a spread of 0.12 eV. By axis, it is first reached at 1.61 eV across c and 1.73 eV along c.", "Up to 9 eV, the mean ε₂, smoothed by 0.1 eV, has peaks of 5.7 at 3.1 eV and 9.8 at 5.5 eV.", "Light of 589 nm lies above the direct gap, so the index there is the real part of a complex one, which we haven't tested and which can change fast with the wavelength. The mean index doesn't rise from 656 nm to 486, where it is 3.28 and 3.05, so it has no Abbe number.", "Sunlight (AM1.5G) offers 32.5 mA/cm² above the band gap of 1.41 eV, of which a film 500 nm thick on a mirror, with no reflection at its front, absorbs 24.7 by direct transitions. With only the radiative loss of a perfect absorber with that gap, a film's efficiency would be 25.1%.", "Spin–orbit coupling, which is left out, narrows the least direct gap by 0.16 eV, and may move the onsets by as much."]}, "run_times": {"this_property": ["HSE06 single point with band energies (4 atoms, 108 k-points, bands at 2 k-points): 37 s on 16 vCPUs (Intel Xeon).", "r²SCAN+rVV10 single point with independent-particle optics, 2 runs (4 atoms, 108 k-points): 30 s (1 k-point for the optics, 25 empty bands) and 6.4 min (44 empty bands, k·p interpolation between the k-points) on 4 vCPUs (Intel Xeon).", "Together these used 38 vCPU-minutes."]}}